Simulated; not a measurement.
{"formula": "C20H20N2NiO10", "space_group": "P-1", "property": "relaxed structure and formation energy", "method": {"name": "r²SCAN+rVV10", "program": "dft", "known_error": "On molecular and organic crystals with hydrogen in our tests, none with a Hubbard U, it put 14 formation energies 0.1 eV per atom below their measured enthalpies, and made volumes 5% too small, on average. Its competing phases and elements may have used any of our builds. Put on one zero, their energies agreed within 0.13 meV per atom in nine of ten, but about one magnetic run in fifty ended in another state."}, "notes": ["The hull is built from a list of measured and predicted phases of these elements, in the same method. Most of those were relaxed by a learned potential and then loosely by DFT, which in a few left the potential's cell as it was.", "In our tests the cohesive energies of 22 transition metals missed by 0.4 eV per atom on average, and a compound carries its elements' errors in proportion.", "The formation energy leaves out zero-point energy, which matters with so much hydrogen, and in our tests those of compounds rich in N–H bonds lay 0.06 to 0.19 eV per atom below their measured enthalpies.", "The cohesive energy is relative to free atoms, and not to free molecules.", "An organic compound can lie far above the hull and still keep, since its bonds change only over high barriers.", "The groups are judged by their atoms' distances, and leave out bonds to metals.", "A label such as H1 counts that element's sites, in the structure's order.", "The formation energy is relative to N₂ molecules, H₂ molecules, ferromagnetic fcc Ni, graphite and O₂ molecules.", "Our list of phases has no other structure of this formula, so none was compared.", "Without a U, the gap in r²SCAN+rVV10 of a compound with moments on an open d shell can be several times too narrow.", "r²SCAN+rVV10 can choose the wrong magnetic order, or give one to a crystal that really has none."], "caution": "Some of these results are doubtful; see the notes after them.", "values": {"formation_energy_eV_per_atom": -0.489, "energy_above_hull_meV_per_atom": 135, "cohesive_energy_eV_per_atom": 5.09, "band_gap_eV": 2.67, "gap_is_direct": false, "least_direct_gap_eV": 2.73, "density_g_per_cm3": 1.78, "volume_Å3_per_atom": 8.91, "magnetic_order": "ferromagnetic", "kind_of_order_is_decided_in_this_method": false, "net_moment_μB_per_formula_unit": 2.0, "covalent_groups_of_non_metals_per_formula_unit": {"C10H6NO3": 2, "H2O": 4}, "dimensions_of_bonding": 0, "is_polar": false, "nearest_neighbours_Å": {"H–O": 0.98, "N–H": 1.02, "H–C": 1.08, "C–O": 1.26, "C–C": 1.36, "N–C": 1.36, "Ni–O": 2.0}, "neighbours": {"N": "1 H at 1.02 Å and 2 C at 1.36 and 1.37 Å (C–N–C 125°)", "H1, H4 and H5": "1 O at 0.99 Å, facing 1 O at 1.68 to 1.74 Å (O–H···O 161 to 168°)", "H2, H6, H7, H9 and H10": "1 C at 1.08 Å", "H3": "1 N at 1.02 Å, facing 1 O at 1.92 Å (N–H···O 173°)", "H8": "1 O at 0.98 Å, facing 1 O at 1.75 Å (O–H···O 173°)", "Ni": "6 O (2 at 2.00, 2 at 2.07 and 2 at 2.09 Å) [NiO₆ octahedron]", "C1": "1 O at 1.26 Å, 1 N at 1.36 Å and 1 C at 1.44 Å", "C2, C7, C8, C9 and C10": "1 H at 1.08 Å and 2 C at 1.36 to 1.44 Å (C–C–C 119 to 121°)", "C3": "2 O at 1.26 Å (126° apart) and 1 C at 1.51 Å", "C4 and C6": "3 C at 1.36 to 1.51 Å", "C5": "1 N at 1.37 Å and 2 C at 1.40 and 1.41 Å", "O1": "1 C at 1.26 Å and 1 Ni at 2.00 Å (C–O–Ni 129°)", "O2 and O5": "1 C at 1.26 Å", "O3 and O4": "2 H at 0.98 to 0.99 Å (106 to 108° apart) and 1 Ni at 2.07 to 2.09 Å"}, "lowest_mixture_of_other_formulas": [{"formula": "C", "share_of_atoms": 0.358}, {"formula": "(NH4)2CO3·H2O", "space_group": "Pnma", "share_of_atoms": 0.321, "formation_energy_eV_per_atom": -0.855, "structure_is_from": "OQMD"}, {"formula": "H2O", "space_group": "R-3", "share_of_atoms": 0.226, "formation_energy_eV_per_atom": -1.067, "structure_is_from": "the Materials Project"}, {"formula": "Ni(OH)2", "space_group": "Cm", "share_of_atoms": 0.094, "formation_energy_eV_per_atom": -1.135, "structure_is_from": "OQMD"}], "energy_above_that_mixture_meV_per_atom": 135}, "structure": {"cell": {"a": 7.017, "b": 8.394, "c": 9.081, "alpha": 108.56, "beta": 109.68, "gamma": 91.56}, "sites": [["N", "2i", 0.2154, 0.4936, 0.3347], ["H", "2i", 0.0728, 0.2765, 0.9461], ["H", "2i", 0.1525, 0.9021, 0.4556], ["H", "2i", 0.2094, 0.3976, 0.2291], ["H", "2i", 0.2551, 0.1686, 0.9608], ["H", "2i", 0.2354, 0.8477, 0.1784], ["H", "2i", 0.3081, 0.2033, 0.3725], ["H", "2i", 0.3149, 0.653, 0.8867], ["H", "2i", 0.3975, 0.9662, 0.1566], ["H", "2i", 0.3964, 0.1479, 0.637], ["H", "2i", 0.3974, 0.3708, 0.8928], ["Ni", "1a", 0, 0, 0], ["C", "2i", 0.1764, 0.6462, 0.3191], ["C", "2i", 0.1849, 0.7803, 0.4674], ["C", "2i", 0.2182, 0.8915, 0.7654], ["C", "2i", 0.227, 0.7535, 0.6148], ["C", "2i", 0.265, 0.4614, 0.4809], ["C", "2i", 0.269, 0.5913, 0.6266], ["C", "2i", 0.3119, 0.3016, 0.4851], ["C", "2i", 0.3166, 0.5554, 0.7752], ["C", "2i", 0.3594, 0.2712, 0.6327], ["C", "2i", 0.3609, 0.3974, 0.7781], ["O", "2i", 0.0717, 0.8605, 0.807], ["O", "2i", 0.1376, 0.6627, 0.1793], ["O", "2i", 0.1632, 0.2219, 0.0186], ["O", "2i", 0.2622, 0.958, 0.1659], ["O", "2i", 0.3497, 0.0236, 0.8358]], "relaxed_in": "r²SCAN+rVV10", "before_relaxation": {"source": "a measured one from the Crystallography Open Database", "space_group": "P-1", "cell": {"a": 7.105, "b": 8.507, "c": 9.216, "alpha": 108.72, "beta": 108.4, "gamma": 90.84}, "sites": [["N", "2i", 0.2143, 0.4972, 0.3385], ["H", "2i", 0.099, 0.2783, 0.9597], ["H", "2i", 0.1609, 0.8868, 0.4678], ["H", "2i", 0.2072, 0.4158, 0.2517], ["H", "2i", 0.2399, 0.18, 0.9692], ["H", "2i", 0.2452, 0.8631, 0.1735], ["H", "2i", 0.3052, 0.2214, 0.3898], ["H", "2i", 0.3186, 0.6386, 0.8666], ["H", "2i", 0.3751, 0.9704, 0.1529], ["H", "2i", 0.3882, 0.1702, 0.632], ["H", "2i", 0.3936, 0.3779, 0.8689], ["Ni", "1a", 0, 0, 0], ["C", "2i", 0.1765, 0.6477, 0.324], ["C", "2i", 0.1843, 0.7807, 0.4715], ["C", "2i", 0.2168, 0.8914, 0.7641], ["C", "2i", 0.2249, 0.7538, 0.6145], ["C", "2i", 0.2636, 0.4648, 0.4824], ["C", "2i", 0.2688, 0.5932, 0.6253], ["C", "2i", 0.3084, 0.3057, 0.4848], ["C", "2i", 0.3169, 0.5563, 0.7709], ["C", "2i", 0.3573, 0.2754, 0.6295], ["C", "2i", 0.361, 0.4004, 0.7722], ["O", "2i", 0.0726, 0.8651, 0.8072], ["O", "2i", 0.1381, 0.6659, 0.1883], ["O", "2i", 0.1587, 0.2217, 0.0174], ["O", "2i", 0.2591, 0.9552, 0.1579], ["O", "2i", 0.3452, 0.0169, 0.8306]]}}, "measured": ["Measured at an unlisted temperature: a = 7.105 Å, b = 8.507 Å, c = 9.216 Å, α = 108.72°, β = 108.40° and γ = 90.84° (Acta Crystallographica E, 2008; COD 2217554). The relaxed volume is 4.9% smaller. In the measured cell, the relaxed fractional coordinates put every atom but H within 0.08 Å of its measured place, and every H within 0.24 Å. A measured place of H is often rough, above all where it was found with X-rays, which hardly see H and put it too near the atom that it is bonded to."], "notes_on_the_results": {"notes": ["DFT reaches this structure both by itself and after a learned potential has taken the relaxation's first steps. No distortion of lower symmetry was looked for, except any that an order of spins or orbitals brings, so the crystal may be unstable against one.", "The strongest bonds, judged by their lengths, form separate NiC₂₀O₁₀N₂H₂₀ groups, and the shortest contact between those is H–O at 1.68 Å. Between atoms other than H it is O–O at 2.66 Å.", "The magnetic order is undecided, since the lowest states are too close to rank with confidence. The spins lie 7.0 Å or more apart and hardly couple, so they would be paramagnetic at all but the lowest temperatures.", "The band gap runs from the top of the valence bands at the zone-boundary point k = (0.5, 0, 0) in the majority spin to the bottom of the conduction bands at the zone-boundary point k = (0, 0.5, 0) in the other. The least direct gap within one spin lies at the zone-boundary point k = (0, 0.5, 0). Here k is in the reciprocal axes of the conventional cell."]}, "run_times": {"relaxation_and_ground_state": ["The learned potential PET-OMat, first guess at the structure, which DFT may not use (53 atoms): 24 s on 4 vCPUs (AMD EPYC).", "r²SCAN+rVV10 single point, 19 runs: from 8 s (53 atoms, 18 k-points, light settings) to 40 s (53 atoms, 96 k-points, spin-polarised) on 16 vCPUs (AMD EPYC), summing to 4.2 min.", "r²SCAN+rVV10 relaxation, 5 runs (spin-polarised): from 18 s (53 atoms, 36 k-points, 2 steps) to 55 s (53 atoms, 24 k-points, 12 steps) on 16 vCPUs (AMD EPYC), summing to 3.2 min.", "r²SCAN+rVV10 single point with band energies, 3 runs (53 atoms, 96 k-points, spin-polarised): from 38 s (bands at 39 k-points) to 2.0 min (bands at 94 k-points) on 16 vCPUs, summing to 3.4 min.", "Together these used 2.9 vCPU-hours."]}}